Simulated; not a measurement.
{"formula": "BaNiSn2", "space_group": "Cmmm", "property": "plasma frequency and Fermi velocity", "method": {"name": "r²SCAN", "program": "The DFT code and BoltzTraP2 26.3.1", "known_error": "In our tests on 28 metals, its plasma frequencies missed the measured ones by 13% in the median and were mostly too high, most of all in the magnets Fe and FeSn, at 1.7 and 2.6 times the measured."}, "notes": ["BoltzTraP2 interpolated the bands from 1224 irreducible k-points. The sums over the Fermi surface are at 300 K, without spin–orbit coupling. The plasma frequency is Drude's, unscreened. All electrons are taken to have one mean free path λ, which isn't calculated. Correlations that make electrons heavier are left out."], "caution": "The crystal's structure or ground state is in some doubt; see the notes after the results.", "structure": {"cell": {"a": 4.65, "b": 18.752, "c": 4.844}, "sites": [["Ba", "4i", 0, 0.3563, 0], ["Ni", "4j", 0, 0.0659, 0.5], ["Sn", "2a", 0, 0, 0], ["Sn", "2c", 0.5, 0, 0.5], ["Sn", "4j", 0, 0.2036, 0.5]], "relaxed_in": "r²SCAN", "starting_structure": "a calculated one from the Alexandria database"}, "values": {"plasma_frequency_eV": 4.03, "rms_fermi_velocity_1e5_m_per_s": 5.35, "resistivity_times_mean_free_path_1e-16_ohm_m2": 16.7, "lowest_plasma_frequency_eV": 1.82, "highest_plasma_frequency_eV": 4.88, "resistivity_times_mean_free_path_along_best_axis_1e-16_ohm_m2": 11.8, "resistivity_times_mean_free_path_along_worst_axis_1e-16_ohm_m2": 73.9}, "ground_state": {"method": "r²SCAN", "program": "dft", "energy_above_hull_meV_per_atom": 59, "magnetic_order": "none"}, "notes_on_the_results": {"notes": ["The plasma frequency is 4.88 eV along a, 4.66 along c and 1.82 along b, with a root mean square of 4.03. On their own k-mesh, these sums have 0.57 states per eV and atom at the Fermi level.", "The resistivity times λ is 11.8 × 10⁻¹⁶ Ω m² along a, 12.3 along c and 73.9 along b, with a harmonic mean of 16.7.", "The remaining notes are on the crystal's structure and ground state.", "Another structure of this formula, one built by analogy with a form of SrNiSn₂, in space group Cmcm, lies 29 meV per atom below the crystal."]}, "run_times": {"this_property": ["r²SCAN single point with band energies (8 atoms, 216 k-points, bands at 79 k-points): 28 s on 4 vCPUs (Intel Xeon).", "r²SCAN single point with band energies, 6 runs (8 atoms, 216 k-points): from 13 s (bands at 190 k-points) to 33 s (bands at 1,224 k-points) on 16 vCPUs (Intel Xeon), summing to 1.9 min.", "BoltzTraP2, band interpolation and Boltzmann transport, 4 runs (8 atoms, 5 bands): from 4 s (79 irreducible k-points) to 9 s (1,224 irreducible k-points) on 4 vCPUs (AMD EPYC), summing to 21 s.", "Together these used 33 vCPU-minutes."]}}